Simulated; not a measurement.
{"series": "Adatoms on Au(111) under 1.5% of biaxial compression", "what_changes": "the adatom", "about": "These values are gathered from the members' own records, and the series may have further members that aren't given here. A pair of members is compared in the methods that have both. The methods disagree on it if two put it in opposite orders, each by more than any stated margin, and it's otherwise too close to tell if one is within that margin. Signs are counted likewise. A percentage is null where the mean size is within the margin. Agreement between methods doesn't show that they're right.", "quantities": [{"quantity": "barrier for hopping, in the easiest direction, in eV", "methods_and_checks": ["Plane-wave PAW in the DFT code. Sites and paths were searched on a learned potential that was corrected to each member's first method, and were converged in every semilocal one, while any hybrid's values are single points. A barrier for hopping is the highest saddle on the lowest route that was found from the adatom's lowest site to a copy of it, less that site's energy. On flat faces, mostly of metals, r²SCAN+rVV10's barriers have a median error of 26% against 87 measurements, which misses our mark of 20%. No strained, capped, alloyed or partly covered metal was among them."], "members": [{"member": "Al", "r²SCAN+rVV10": 0.109, "PBEsol": 0.113, "RPBE": 0.07}, {"member": "Ti", "note": "Its own record lists a doubt, and the adatom is only metastable on the surface.", "r²SCAN+rVV10": 0.025, "PBEsol": 0.005, "RPBE": 0.03}, {"member": "Mn", "r²SCAN+rVV10": 0.072, "PBEsol": 0.082, "RPBE": 0.048}, {"member": "Co", "r²SCAN+rVV10": 0.092, "PBEsol": 0.116, "RPBE": 0.07}, {"member": "Ni", "r²SCAN+rVV10": 0.132, "PBEsol": 0.144, "RPBE": 0.098}, {"member": "Cu", "r²SCAN+rVV10": 0.11, "PBEsol": 0.124, "RPBE": 0.093}, {"member": "Mo", "note": "Its own record lists a doubt, and the adatom is only metastable on the surface.", "r²SCAN+rVV10": 0.053, "PBEsol": 0.065, "RPBE": 0.038}, {"member": "Ru", "r²SCAN+rVV10": 0.053, "PBEsol": 0.085, "RPBE": 0.057}, {"member": "Ag", "r²SCAN+rVV10": 0.072, "PBEsol": 0.085, "RPBE": 0.064}, {"member": "Ta", "note": "Its own record lists a doubt, and the adatom is only metastable on the surface.", "r²SCAN+rVV10": 0.049, "RPBE": 0.054}, {"member": "W", "note": "Its own record lists a doubt, and the adatom is only metastable on the surface.", "r²SCAN+rVV10": 0.062, "PBEsol": 0.054, "RPBE": 0.055}, {"member": "Ir", "note": "Its own record lists a doubt.", "r²SCAN+rVV10": 0.093, "PBEsol": 0.138, "RPBE": 0.098}, {"member": "Pt", "r²SCAN+rVV10": 0.124, "PBEsol": 0.137, "RPBE": 0.105}, {"member": "Au", "r²SCAN+rVV10": 0.104, "PBEsol": 0.117, "RPBE": 0.097}], "agreement": {"margin": 0.02, "all methods": {"on_each_member's_sign": {"agree": 13, "disagree": 0, "too_close_to_tell": 1}, "on_each_pair's_order": {"agree": 47, "disagree": 0, "too_close_to_tell": 44}}, "RPBE against r²SCAN+rVV10": {"on_each_member's_sign": {"agree": 14, "disagree": 0}, "on_each_pair's_order": {"agree": 47, "disagree": 0, "too_close_to_tell": 44}, "mean_difference": -0.0124, "mean_absolute_difference_as_percent_of_the_mean_size": 18.3, "mean_absolute_difference_in_changes_between_members_as_percent_of_their_mean_size": 45.1}, "PBEsol against r²SCAN+rVV10": {"on_each_member's_sign": {"agree": 12, "disagree": 0, "too_close_to_tell": 1}, "on_each_pair's_order": {"agree": 49, "disagree": 0, "too_close_to_tell": 29}, "mean_difference": 0.0126, "mean_absolute_difference_as_percent_of_the_mean_size": 20.0, "mean_absolute_difference_in_changes_between_members_as_percent_of_their_mean_size": 47.2}}}, {"quantity": "barrier for exchange with a surface atom, in eV", "methods_and_checks": ["Plane-wave PAW in the DFT code. Sites and paths were searched on a learned potential that was corrected to each member's first method, and were converged in every semilocal one, while any hybrid's values are single points. In an exchange the adatom takes a surface atom's place, and that atom becomes the adatom. On flat faces, mostly of metals, r²SCAN+rVV10's barriers have a median error of 26% against 87 measurements, which misses our mark of 20%. No strained, capped, alloyed or partly covered metal was among them."], "members": [{"member": "Al", "r²SCAN+rVV10": 0.252, "PBEsol": 0.367, "RPBE": 0.094}, {"member": "Ti", "note": "Its own record lists a doubt, and the adatom is only metastable on the surface.", "r²SCAN+rVV10": 0.364, "PBEsol": 0.437, "RPBE": 0.119}, {"member": "Mn", "r²SCAN+rVV10": 0.639, "PBEsol": 0.769, "RPBE": 0.304}, {"member": "Ta", "note": "Its own record lists a doubt, and the adatom is only metastable on the surface.", "r²SCAN+rVV10": 0.054, "PBEsol": 0.224, "RPBE": 0.028}, {"member": "W", "note": "Its own record lists a doubt, and the adatom is only metastable on the surface.", "r²SCAN+rVV10": 0.294, "PBEsol": 0.279, "RPBE": 0.064}, {"member": "Ir", "note": "Its own record lists a doubt.", "r²SCAN+rVV10": 0.636, "PBEsol": 0.808, "RPBE": 0.426}], "agreement": {"margin": 0.02, "all methods": {"on_each_member's_sign": {"agree": 6, "disagree": 0}, "on_each_pair's_order": {"agree": 13, "disagree": 1, "too_close_to_tell": 1}}, "PBEsol against r²SCAN+rVV10": {"on_each_member's_sign": {"agree": 6, "disagree": 0}, "on_each_pair's_order": {"agree": 13, "disagree": 1, "too_close_to_tell": 1}, "mean_difference": 0.108, "mean_absolute_difference_as_percent_of_the_mean_size": 30.1, "mean_absolute_difference_in_changes_between_members_as_percent_of_their_mean_size": 29.9}, "RPBE against r²SCAN+rVV10": {"on_each_member's_sign": {"agree": 6, "disagree": 0}, "on_each_pair's_order": {"agree": 13, "disagree": 1, "too_close_to_tell": 1}, "mean_difference": -0.201, "mean_absolute_difference_as_percent_of_the_mean_size": 53.8, "mean_absolute_difference_in_changes_between_members_as_percent_of_their_mean_size": 44.0}}}, {"quantity": "adsorption energy, in eV", "methods_and_checks": ["Plane-wave PAW in the DFT code. Sites and paths were searched on a learned potential that was corrected to each member's first method, and were converged in every semilocal one, while any hybrid's values are single points. An adsorption energy is from the clean slab and the free atom, and is negative where the atom binds. Against 26 measured adsorption energies of metal atoms, nearly all on metals, r²SCAN+rVV10's median error is 26% (0.53 eV; always guessing the measured median gives 15%), and it binds too strongly in 21. That misses our mark of 10%."], "members": [{"member": "Al", "r²SCAN+rVV10": -3.564, "PBEsol": -3.641, "RPBE": -2.882}, {"member": "Ti", "note": "Its own record lists a doubt, and the adatom is only metastable on the surface.", "r²SCAN+rVV10": -3.562, "PBEsol": -4.16, "RPBE": -3.245}, {"member": "Mn", "r²SCAN+rVV10": -2.795, "PBEsol": -2.945, "RPBE": -2.115}, {"member": "Co", "r²SCAN+rVV10": -3.013, "PBEsol": -3.203, "RPBE": -2.254}, {"member": "Ni", "r²SCAN+rVV10": -2.986, "PBEsol": -3.495, "RPBE": -2.459}, {"member": "Cu", "r²SCAN+rVV10": -2.973, "PBEsol": -2.92, "RPBE": -2.11}, {"member": "Mo", "note": "Its own record lists a doubt, and the adatom is only metastable on the surface.", "r²SCAN+rVV10": -2.474, "PBEsol": -2.828, "RPBE": -1.965}, {"member": "Ru", "r²SCAN+rVV10": -3.134, "PBEsol": -3.633, "RPBE": -2.476}, {"member": "Ag", "r²SCAN+rVV10": -2.457, "PBEsol": -2.353, "RPBE": -1.566}, {"member": "Ta", "note": "Its own record lists a doubt, and the adatom is only metastable on the surface.", "r²SCAN+rVV10": -4.302, "PBEsol": -4.902, "RPBE": -3.703}, {"member": "W", "note": "Its own record lists a doubt, and the adatom is only metastable on the surface.", "r²SCAN+rVV10": -3.025, "PBEsol": -3.481, "RPBE": -2.531}, {"member": "Ir", "note": "Its own record lists a doubt.", "r²SCAN+rVV10": -3.547, "PBEsol": -4.275, "RPBE": -2.99}, {"member": "Pt", "r²SCAN+rVV10": -4.083, "PBEsol": -4.296, "RPBE": -3.216}, {"member": "Au", "r²SCAN+rVV10": -2.866, "PBEsol": -2.756, "RPBE": -1.883}], "agreement": {"margin": 0.02, "all methods": {"on_each_member's_sign": {"agree": 14, "disagree": 0}, "on_each_pair's_order": {"agree": 76, "disagree": 7, "too_close_to_tell": 8}}, "PBEsol against r²SCAN+rVV10": {"on_each_member's_sign": {"agree": 14, "disagree": 0}, "on_each_pair's_order": {"agree": 79, "disagree": 4, "too_close_to_tell": 8}, "mean_difference": -0.293, "mean_absolute_difference_as_percent_of_the_mean_size": 10.4, "mean_absolute_difference_in_changes_between_members_as_percent_of_their_mean_size": 53.2}, "RPBE against r²SCAN+rVV10": {"on_each_member's_sign": {"agree": 14, "disagree": 0}, "on_each_pair's_order": {"agree": 78, "disagree": 5, "too_close_to_tell": 8}, "mean_difference": 0.67, "mean_absolute_difference_as_percent_of_the_mean_size": 21.0, "mean_absolute_difference_in_changes_between_members_as_percent_of_their_mean_size": 35.0}}}]}